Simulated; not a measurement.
{"formula": "Hf6MoSb2", "space_group": "P-62m", "property": "Bader charges", "method": {"name": "r²SCAN, with Bader's analysis of the density", "program": "our DFT code", "known_error": "In our tests on over 100 crystals, our DFT code's and VASP's mean charges of an element differed by 0.01 e in the median, and by about 0.3 e at most, in perchlorates, where our DFT code's match a calculation with all the electrons."}, "notes": ["Sites are numbered by element in the order of the structure's list, and are given only where an element's atoms differ by 0.05 e or more.", "A Bader charge is not an oxidation state: in a salt it's usually smaller, and in an alloy it also counts how the atoms share the space.", "Our own script averages the atoms' charges, and gives any maximum of the density on a bond between two like atoms of a non-metal or metalloid to those atoms.", "Electrons between the atoms, as in an electride, count as an atom's unless the density has a maximum there.", "The values leave out spin–orbit coupling."], "structure": {"cell": {"a": 7.777, "c": 3.663}, "sites": [["Hf", "3f", 0.3979, 0, 0], ["Hf", "3g", 0.7506, 0, 0.5], ["Mo", "1a", 0, 0, 0], ["Sb", "2d", "1/3", "2/3", 0.5]], "relaxed_in": "r²SCAN", "starting_structure": "a calculated one from the Open Quantum Materials Database"}, "values": {"mean_charges_e": {"Hf": 0.98, "Mo": -2.21, "Sb": -1.83}, "charges_of_unlike_sites_e": {"Hf1": 1.04, "Hf2": 0.92}, "mean_basin_volumes_Å3": {"Hf": 17.7, "Mo": 26.0, "Sb": 29.9}}, "ground_state": {"method": "r²SCAN", "program": "our DFT code", "energy_above_hull_meV_per_atom": 43, "magnetic_order": "none"}, "run_times": {"this_property": ["Our DFT code, r²SCAN single point with Bader charges (9 atoms, 686 k-points): 1.7 min on 4 vCPUs (Intel Xeon)."]}}